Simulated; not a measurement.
{"material": "amorphous SiO₂/largely crystalline HfO₂ with an oxide layer of 50% Rb and 50% Zr", "family": "dipole layers between amorphous silica and largely crystalline hafnia", "design": {"dopant": "Rb", "codopant": "Zr", "share": 50}, "added_cations_1e14_per_cm2": {"Rb": 3.63, "Zr": 3.63}, "method": "Learned potentials made this structure. NEP89 quenched the two films, and PET-MAD relaxed them, and then, with every mass set to 25 u, melted the middle of the stack at 5000 K, held it at 3200 K for 4.5 ps, cooled it to 1400 K in 9 ps and then to 100 K, and relaxed it. r²SCAN at 500 eV (PAW, Γ point, dipole correction) then relaxed it for up to 12 steps, towards 0.12 eV/Å. Atoms tagged 0 stayed where the potentials put them, and those tagged 2 moved as one body. The undoped stacks' and crystalline oxides' values were calculated beforehand in the DFT code, with the same PAW files. A threshold shift is the vacuum step of a blank, which is the same stack with a layer of HfO₂, less this stack's.", "check_against_measurements": "This method missed its check: for six elements, differences between mean shifts were 0.32 V off, where 0.25 was allowed and predicting no change gives 0.44. That supports a large change's direction, and not its size. The other quantities are unchecked. No measured shift was compared for Rb. No measured shift was compared for Zr.", "limits": "There is no silicon channel, gate metal or fixed charge, and the layer was put at the interface by hand. The potentials have no explicit long-range electrostatics. PET-MAD's energies favour large dipoles more than r²SCAN's do, so it probably exaggerates differences between layers. The slab's free faces can set its gap. The melt's height is fixed by an assumed volume for each oxide, which the added thickness mostly repeats.", "note": "This is one small glass. Its step scatters from glass to glass by 0.6 to 1.2 V, depending on the layer, so only the mean of many is a prediction. A state's shares are as the DFT code divides it among the atoms, and another division would give other shares.", "zero_of_the_shifts": "The blank only adds HfO₂ to HfO₂, which should shift nothing, yet its vacuum step lies 0.26 ± 0.05 V from that of the stack with no layer, for an unknown cause. So the zero of these shifts is unsure by about that much, and those from the blank were mostly more negative than the measured ones.", "threshold_shift_of_all_cells_V": {"mean": -1.13, "standard_error": 0.084, "cells": 127, "mean_from_the_stack_with_no_layer": -0.869}, "r2SCAN": {"vacuum_step_hafnia_less_silica_eV": 0.265, "slab_gap_eV": 3.444, "highest_filled_state_shares": {"Si": 0.0, "O": 0.92, "Hf": 0.02, "Rb": 0.01, "Zr": 0.05}, "lowest_empty_state_shares": {"Si": 0.28, "O": 0.67, "Hf": 0.0, "Rb": 0.04, "Zr": 0.01}, "threshold_shift_V": -2.286, "largest_force_left_eV_per_angstrom": 0.083, "dopants": {"Rb": {"effective_coordination_number": 5.01, "oxygen_bond_angstrom": 2.935, "share_of_its_oxygens_on_Si": 0.58, "share_of_its_oxygens_on_Hf": 0.37}, "Zr": {"effective_coordination_number": 5.27, "oxygen_bond_angstrom": 2.087, "share_of_its_oxygens_on_Si": 0.11, "share_of_its_oxygens_on_Hf": 0.79}}, "Si_O_Si_bridges": 46, "oxygens_on_one_Si": 4, "O_O_bonds": 0}, "structure_from_the_learned_potentials": {"cell_angstrom": [10.5, 10.5, 29.0], "elements": "Si O O Si O O Si O O O O O O O O O O O Si Si O Si O O O O Si Si O O Si O O Si Si O Si O Si Si O O O O Si Si O O O O O O O Si Si O O O Si Si Si O O Si O O O Si O O O Si O Hf Hf O Hf O O O Hf O O Hf O O O O O O Hf Hf Hf O O O O Hf O Hf Hf O O Hf Hf O O Hf O Hf Hf O Hf O Hf O Hf O O O O O Hf O O Hf O O O Hf O O O O O O O O O O O Hf O Hf O Rb Zr Rb Rb Zr O O O Rb Zr O Zr O O O O O", "tags": "110110010111001001101111011001000100010100000111100100100011011010001010111222122112212221121211222211121221122221121111221122121121211221221112111111111111111111", "positions_angstrom": [[5.043, 9.379, 12.439], [3.674, 6.76, 9.555], [6.627, 9.704, 5.243], [0.069, 0.285, 11.021], [6.324, 3.56, 12.456], [6.718, 4.893, 7.437], [4.509, 2.993, 8.15], [5.897, 2.873, 8.944], [7.6, 8.615, 7.534], [1.58, 0.059, 11.633], [5.288, 5.69, 11.251], [9.06, 7.397, 9.176], [5.556, 5.339, 5.099], [1.045, 4.351, 5.76], [7.63, 9.258, 10.266], [8.348, 3.036, 8.1], [1.243, 9.675, 5.374], [7.41, 4.537, 10.132], [0.973, 5.919, 10.973], [0.204, 8.68, 6.15], [4.962, 8.359, 11.189], [8.101, 9.367, 11.842], [4.218, 0.309, 12.073], [0.989, 7.069, 9.79], [4.457, 6.346, 7.219], [9.187, 0.144, 11.937], [5.07, 7.001, 10.347], [7.862, 9.688, 6.319], [9.864, 2.401, 6.063], [1.231, 4.367, 10.402], [4.021, 10.445, 8.259], [7.293, 3.114, 5.652], [2.915, 6.08, 5.126], [1.222, 2.863, 9.762], [3.371, 5.82, 8.282], [4.822, 3.277, 6.57], [7.117, 3.914, 8.68], [10.409, 9.505, 10.077], [1.555, 5.878, 6.016], [6.652, 4.838, 11.621], [3.652, 4.265, 8.699], [3.831, 10.454, 5.139], [1.917, 5.953, 7.597], [3.85, 1.557, 8.349], [6.113, 4.17, 6.098], [2.994, 0.554, 10.978], [6.339, 7.185, 9.34], [9.983, 5.87, 11.573], [6.672, 9.736, 12.624], [1.891, 1.73, 5.992], [5.171, 9.845, 7.278], [2.58, 2.078, 10.433], [8.015, 0.734, 6.808], [0.844, 2.901, 6.496], [9.056, 6.474, 12.77], [9.223, 9.119, 5.642], [2.683, 10.059, 7.424], [0.941, 3.118, 8.11], [10.492, 8.175, 9.173], [7.618, 8.12, 9.069], [2.395, 0.167, 5.937], [2.023, 6.403, 12.101], [8.823, 8.11, 12.493], [8.362, 2.306, 6.629], [3.635, 10.099, 9.785], [4.749, 7.971, 5.22], [0.517, 7.113, 5.758], [4.431, 6.442, 5.605], [7.563, 5.901, 12.438], [0.293, 8.938, 7.757], [0.061, 1.783, 10.311], [5.069, 9.499, 5.678], [10.276, 0.37, 16.469], [6.516, 2.135, 19.623], [9.225, 0.424, 18.434], [3.788, 9.131, 22.081], [4.906, 7.383, 22.37], [6.271, 0.38, 23.842], [8.07, 5.654, 18.059], [3.787, 5.636, 22.082], [4.903, 0.382, 22.367], [2.686, 2.112, 18.356], [7.687, 0.386, 19.857], [7.569, 9.125, 23.471], [3.788, 2.134, 22.08], [10.439, 7.384, 20.218], [9.039, 5.629, 22.082], [6.315, 2.126, 21.884], [8.713, 0.376, 23.893], [5.128, 5.667, 18.204], [1.145, 5.542, 16.524], [2.32, 9.13, 23.475], [1.386, 5.656, 19.871], [3.464, 3.883, 23.894], [7.68, 7.378, 19.896], [5.176, 3.864, 20.139], [8.713, 3.874, 23.892], [4.903, 3.884, 22.368], [8.718, 7.377, 23.899], [7.566, 2.125, 23.468], [3.795, 0.36, 18.352], [2.442, 6.263, 15.096], [2.564, 5.894, 18.092], [2.318, 2.132, 23.47], [3.947, 7.376, 18.662], [1.022, 3.882, 23.844], [9.04, 9.125, 22.081], [1.374, 9.087, 19.853], [2.536, 7.376, 20.166], [10.157, 7.377, 22.373], [10.153, 3.877, 22.368], [1.069, 9.12, 21.891], [7.568, 5.626, 23.471], [10.421, 0.426, 20.234], [6.597, 9.158, 19.666], [3.47, 7.384, 23.901], [1.332, 2.122, 19.855], [7.697, 3.876, 19.869], [5.123, 2.134, 18.107], [5.164, 0.386, 20.124], [6.316, 9.123, 21.887], [6.276, 7.377, 23.844], [3.812, 3.865, 18.342], [2.624, 3.877, 16.593], [6.272, 3.88, 23.842], [2.318, 5.632, 23.474], [2.569, 0.373, 16.574], [1.065, 2.126, 21.886], [0.174, 7.389, 16.682], [9.241, 3.856, 18.439], [6.316, 5.627, 21.886], [5.138, 9.078, 18.196], [1.066, 5.626, 21.888], [10.429, 3.838, 20.232], [8.058, 9.103, 18.053], [3.464, 0.383, 23.892], [9.038, 2.124, 22.078], [2.486, 0.274, 19.922], [1.026, 7.376, 23.849], [1.022, 0.382, 23.843], [0.037, 9.22, 18.392], [6.598, 5.594, 19.671], [5.194, 7.379, 20.235], [10.154, 0.376, 22.369], [10.363, 3.95, 16.505], [6.957, 1.575, 10.978], [1.312, 2.178, 16.326], [9.08, 3.272, 14.124], [7.299, 7.489, 15.486], [9.268, 7.384, 18.484], [0.058, 5.568, 18.404], [4.342, 8.602, 13.65], [1.236, 2.332, 14.503], [3.492, 3.626, 13.526], [2.517, 7.575, 13.717], [2.585, 8.871, 18.084], [1.084, 9.368, 16.453], [8.047, 2.146, 18.067], [2.492, 3.967, 19.91], [9.544, 6.137, 14.214], [0.067, 2.13, 18.318], [1.385, 8.888, 14.506]]}, "structure_after_r2SCAN": {"cell_angstrom": [10.5, 10.5, 29.0], "elements": "Si O O Si O O Si O O O O O O O O O O O Si Si O Si O O O O Si Si O O Si O O Si Si O Si O Si Si O O O O Si Si O O O O O O O Si Si O O O Si Si Si O O Si O O O Si O O O Si O Hf Hf O Hf O O O Hf O O Hf O O O O O O Hf Hf Hf O O O O Hf O Hf Hf O O Hf Hf O O Hf O Hf Hf O Hf O Hf O Hf O O O O O Hf O O Hf O O O Hf O O O O O O O O O O O Hf O Hf O Rb Zr Rb Rb Zr O O O Rb Zr O Zr O O O O O", "tags": "110110010111001001101111011001000100010100000111100100100011011010001010111222122112212221121211222211121221122221121111221122121121211221221112111111111111111111", "positions_angstrom": [[5.097, 9.44, 12.455], [3.631, 6.81, 9.522], [6.627, 9.704, 5.243], [0.081, 0.363, 10.995], [6.632, 3.906, 12.594], [6.718, 4.893, 7.437], [4.509, 2.993, 8.15], [5.895, 2.879, 8.956], [7.6, 8.615, 7.534], [1.589, 0.1, 11.605], [5.232, 5.646, 11.128], [9.024, 7.456, 9.226], [5.556, 5.339, 5.099], [1.045, 4.351, 5.76], [7.611, 9.377, 10.219], [8.348, 3.036, 8.1], [1.243, 9.675, 5.374], [7.44, 4.573, 10.093], [0.964, 5.954, 11.005], [0.204, 8.68, 6.15], [4.862, 8.331, 11.284], [8.145, 9.493, 11.779], [4.253, 0.352, 12.046], [0.939, 7.1, 9.814], [4.457, 6.346, 7.219], [9.173, 0.308, 11.866], [5.012, 7.039, 10.344], [7.862, 9.688, 6.319], [9.864, 2.401, 6.063], [1.208, 4.416, 10.388], [4.021, 10.445, 8.259], [7.293, 3.114, 5.652], [2.915, 6.08, 5.126], [1.243, 2.912, 9.762], [3.371, 5.82, 8.282], [4.822, 3.277, 6.57], [7.117, 3.914, 8.68], [10.402, 9.582, 10.051], [1.555, 5.878, 6.016], [6.721, 5.055, 11.541], [3.652, 4.265, 8.699], [3.831, 10.454, 5.139], [1.917, 5.953, 7.597], [3.85, 1.557, 8.349], [6.113, 4.17, 6.098], [3.008, 0.597, 10.974], [6.267, 7.3, 9.339], [10.023, 5.907, 11.715], [6.714, 9.802, 12.564], [1.891, 1.73, 5.992], [5.171, 9.845, 7.278], [2.608, 2.124, 10.421], [8.015, 0.734, 6.808], [0.844, 2.901, 6.496], [8.94, 6.676, 12.69], [9.223, 9.119, 5.642], [2.683, 10.059, 7.424], [0.941, 3.118, 8.11], [10.465, 8.219, 9.197], [7.587, 8.182, 9.09], [2.395, 0.167, 5.937], [2.102, 6.418, 12.042], [9.022, 8.313, 12.384], [8.362, 2.306, 6.629], [3.638, 10.113, 9.787], [4.749, 7.971, 5.22], [0.517, 7.113, 5.758], [4.431, 6.442, 5.605], [7.485, 6.414, 11.969], [0.293, 8.938, 7.757], [0.089, 1.845, 10.284], [5.069, 9.499, 5.678], [10.593, 0.486, 16.332], [6.858, 2.23, 19.484], [9.552, 0.522, 18.302], [4.138, 9.231, 21.937], [5.256, 7.482, 22.226], [6.621, 0.479, 23.698], [8.394, 5.744, 17.922], [4.137, 5.736, 21.938], [5.254, 0.481, 22.223], [3.024, 2.207, 18.2], [8.027, 0.486, 19.727], [7.919, 9.225, 23.327], [4.138, 2.233, 21.936], [10.786, 7.49, 20.059], [9.389, 5.728, 21.938], [6.665, 2.225, 21.74], [9.063, 0.475, 23.749], [5.477, 5.789, 18.041], [1.509, 5.609, 16.469], [2.671, 9.229, 23.331], [1.727, 5.759, 19.749], [3.814, 3.983, 23.75], [8.037, 7.477, 19.75], [5.513, 3.97, 19.973], [9.063, 3.974, 23.748], [5.253, 3.984, 22.224], [9.068, 7.477, 23.755], [7.916, 2.224, 23.324], [4.129, 0.456, 18.209], [2.71, 6.341, 14.947], [2.916, 5.986, 17.983], [2.668, 2.232, 23.326], [4.276, 7.484, 18.546], [1.372, 3.982, 23.7], [9.39, 9.225, 21.937], [1.701, 9.183, 19.709], [2.883, 7.482, 20.049], [10.507, 7.477, 22.229], [10.503, 3.976, 22.224], [1.419, 9.22, 21.746], [7.918, 5.726, 23.327], [10.766, 0.517, 20.079], [6.938, 9.256, 19.524], [3.82, 7.484, 23.757], [1.673, 2.216, 19.71], [8.036, 3.98, 19.742], [5.461, 2.23, 17.958], [5.503, 0.486, 19.962], [6.667, 9.223, 21.742], [6.626, 7.477, 23.7], [4.161, 3.946, 18.224], [2.959, 3.974, 16.449], [6.622, 3.98, 23.698], [2.668, 5.732, 23.33], [2.863, 0.457, 16.42], [1.415, 2.225, 21.742], [0.538, 7.455, 16.545], [9.571, 3.952, 18.328], [6.666, 5.727, 21.742], [5.471, 9.164, 18.048], [1.416, 5.726, 21.744], [10.77, 3.93, 20.094], [8.38, 9.207, 17.921], [3.814, 0.483, 23.748], [9.388, 2.224, 21.934], [2.824, 0.365, 19.766], [1.377, 7.476, 23.705], [1.372, 0.481, 23.699], [0.36, 9.318, 18.234], [6.942, 5.702, 19.53], [5.552, 7.478, 20.088], [10.504, 0.476, 22.224], [10.699, 4.062, 16.363], [6.835, 1.766, 11.228], [1.626, 2.262, 16.192], [9.313, 3.416, 14.076], [7.026, 7.277, 15.676], [9.602, 7.482, 18.324], [0.387, 5.654, 18.29], [4.486, 8.737, 13.745], [1.549, 2.431, 14.361], [3.688, 3.899, 13.504], [2.688, 7.661, 13.59], [2.907, 8.953, 17.94], [1.379, 9.466, 16.327], [8.373, 2.246, 17.94], [2.827, 4.059, 19.767], [9.031, 6.25, 14.178], [0.4, 2.238, 18.176], [1.538, 8.944, 14.352]]}, "run_times": ["melt and quench of 2 cells with the learned potential PET-MAD, 64 runs (162 atoms): 2,123 to 4,220 s each on 4 vCPUs (AMD EPYC, Intel Xeon).", "r²SCAN relaxation, 127 runs (162 atoms): 100 to 1,238 s each on 16 vCPUs (AMD EPYC, Intel Xeon).", "HSE06 single point, 4 runs (162 atoms): 411 to 592 s each on 16 vCPUs (AMD EPYC)."]}